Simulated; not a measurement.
{"formula": "Ba2YAlTe5", "space_group": "Cmc2_1", "property": "electric field gradients and quadrupole couplings", "method": {"name": "r²SCAN+rVV10", "program": "dft", "known_error": "In our tests on 74 crystals, 83 quadrupole couplings of various elements lay typically 10% from the measured ones, and within 25% four times in five, though small ones can be far off."}, "notes": ["The gradients are for atoms at rest. Vzz is the tensor's principal value of largest size. A coupling is the size of eQVzz/h, for the isotope's tabulated quadrupole moment Q (Stone, IAEA, INDC(NDS)-0833, 2021). A site's number counts its element's sites in the structure's order.", "Spin–orbit coupling is left out, which can move the gradients at and beside Te. In our tests it moved some heavy elements' by next to nothing, and Bi's in Bi₂Se₃ by over half.", "The remaining notes are on the crystal's structure and ground state.", "The gap in r²SCAN+rVV10 is typically 20 to 30% too narrow, by our tests.", "With spin–orbit coupling a gap in r²SCAN+rVV10 is usually too narrow, so it needn't be nearer the real one than the gap without."], "caution": "Some of these results are doubtful; see the notes after them.", "structure": {"cell": {"a": 4.471, "b": 20.104, "c": 14.213}, "sites": [["Ba", "4a", 0, 0.1215, 0], ["Ba", "4a", 0, 0.126, 0.3597], ["Y", "4a", 0, 0.2034, 0.6604], ["Al", "4a", 0, 0.4393, 0.2617], ["Te", "4a", 0, 0.0429, 0.6563], ["Te", "4a", 0, 0.2972, 0.0162], ["Te", "4a", 0, 0.3122, 0.3151], ["Te", "4a", 0, 0.3515, 0.6787], ["Te", "4a", 0, 0.5011, 0.4199]], "relaxed_in": "r²SCAN+rVV10", "starting_structure": "a calculated one from the Alexandria database"}, "values": {"sites": {"Ba1": {"Vzz_1e21_V_per_m2": 4.31, "asymmetry": 0.99, "isotope": "137Ba", "quadrupole_coupling_size_MHz": 24.6, "highest_NQR_line_MHz": 14.2}, "Ba2": {"Vzz_1e21_V_per_m2": 5.12, "asymmetry": 0.8, "isotope": "137Ba", "quadrupole_coupling_size_MHz": 29.2, "highest_NQR_line_MHz": 16.1}, "Y": {"Vzz_1e21_V_per_m2": -1.32, "asymmetry": 0.87}, "Al": {"Vzz_1e21_V_per_m2": -1.32, "asymmetry": 0.41, "Vzz_axis": "towards a neighbouring Te", "isotope": "27Al", "quadrupole_coupling_size_MHz": 4.69, "highest_NQR_line_MHz": 1.36}, "Te1": {"Vzz_1e21_V_per_m2": 28.2, "asymmetry": 0.7}, "Te2": {"Vzz_1e21_V_per_m2": -4.34, "asymmetry": 0.59}, "Te3": {"Vzz_1e21_V_per_m2": 17.4, "asymmetry": 0.19}, "Te4": {"Vzz_1e21_V_per_m2": 4.02, "asymmetry": 0.99}, "Te5": {"Vzz_1e21_V_per_m2": 27.6, "asymmetry": 0.14}}}, "ground_state": {"method": "r²SCAN+rVV10", "program": "dft", "energy_above_hull_meV_per_atom": 0, "magnetic_order": "none"}, "notes_on_the_results": {"notes": ["By Löwdin's projections, Al's p orbital along the axis of Vzz holds 0.64 electrons, and the two across it 0.61 each on average. These counts move charge from anions to cations, so they compare only between sites with like neighbours, and to about 0.03 electron. In our tests an imbalance of under 0.2 electron followed the gradient poorly.", "Where the asymmetry is near 1, Vzz's sign and axis say little."]}, "run_times": {"this_property": ["r²SCAN+rVV10 single point with electric field gradients (18 atoms, 81 k-points): 23 s on 16 vCPUs (AMD EPYC).", "r²SCAN+rVV10 single point (18 atoms, 81 k-points): 34 s on 16 vCPUs (AMD EPYC).", "Together these used 15 vCPU-minutes."]}}